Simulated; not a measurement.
{"formula": "Ag2SeO3", "space_group": "P2_1/c", "property": "point defect", "of": {"defect": "Sr on Ag's site", "site": ["Ag", "4e", 0.2217, 0.7492, 0.0965]}, "method": {"name": "r²SCAN supercell at one k-point, searched from several starting structures in PBEsol, corrected for its size, and set against HSE06's band edges", "program": "VASP 6.6.1, with our DFT code for the band edges and the permittivity, and pydefect 0.10.1 for the correction", "known_error": "Twenty donors' levels were 0.15 eV from measured ones on average, but the seven deeper than 0.1 eV were 0.4 off and the worst 1.4; formation energies were 0.5 eV off for Schottky and Frenkel pairs, nearly all in halides, and a like calculation of neutral oxygen vacancies was 0.8 eV off."}, "notes": ["Charges from +1 to −1 were calculated, in a supercell of 96 atoms whose images lie 11.9 Å apart. There, at one mean-value k-point, away from Γ, VASP relaxed eleven defect structures with PBEsol, and then, with r²SCAN, the best at each charge that the defect held. A relaxation stops, often at its first step in the second functional, once it is predicted to gain under 4 meV more in the first or 8 meV in the second, and that gain is counted. One that runs out of steps may have up to 50 meV left. The size correction (after Kumagai and Oba) uses a static permittivity of 8.4 to 11.7 by axis. Of two sites it is on the one that is lowest at a charge of +1, by 0.09 eV in PBEsol. Its other charges were started only there, and on another site its levels may differ.", "Only the nearest neighbours are listed, so longer bonds may be left out.", "The remaining notes are on the crystal's structure and ground state.", "r²SCAN puts Cu's and Ag's filled d levels too high, so such a compound's gap is typically 0.8 to 1.5 eV too narrow, and can close."], "caution": "Some of these results are doubtful; see the notes after them.", "structure": {"cell": {"a": 4.821, "b": 10.358, "c": 6.986, "beta": 89.7}, "sites": [["Ag", "4e", 0.2293, 0.0848, 0.1271], ["Ag", "4e", 0.2217, 0.7492, 0.0965], ["Se", "4e", 0.2515, 0.0924, 0.6578], ["O", "4e", 0.1034, 0.6064, 0.8557], ["O", "4e", 0.2739, 0.5347, 0.313], ["O", "4e", 0.3124, 0.2186, 0.812]], "relaxed_in": "r²SCAN", "starting_structure": "a calculated one from the Materials Project"}, "values": {"stable_charges": null, "transition_levels": null, "formation_energy_with_fermi_level_at_valence_band_top_eV": null, "formation_energy_with_fermi_level_in_mid_gap_eV": null}, "ground_state": {"method": "r²SCAN", "program": "our DFT code", "energy_above_hull_meV_per_atom": 0, "magnetic_order": "none"}, "notes_on_the_results": {"notes": ["The band edges are HSE06's, by our DFT code, 3.3 eV apart. Aligned by the mean electrostatic potential, HSE06's valence-band top lies 0.82 eV below r²SCAN's, and its conduction-band bottom 0.35 eV above r²SCAN's, whose gap is 2.18 eV with the supercell's settings. Unless it is said below, a deep level stays put while those edges move, so its depth changes by that edge's shift.", "The defect's levels aren't settled, since at a charge of −1 the whole cell rearranged. Started from the same rearrangement, the perfect supercell gains nothing that matters in PBEsol, so the rearrangement is the defect's own, and reaches too far for this cell.", "The study goes on without counting those runs of the defect, so none of the numbers below is settled. That leaves no calculated state at a charge of −1, though one there may be stable. It may lie far lower, so any formation energy below may be far too high, and any charge beyond those that were calculated is a guess. As the Fermi level rises through the gap, the defect's charge goes from +1 to 0. (+1/0) is shallow: no deeper state of its electron was found, and a hydrogen-like model with a calculated band mass of 0.93 free-electron masses binds it by roughly 0.13 eV.", "At a charge of +1, it has 7 O at 2.48 to 2.70 Å, where Ag had 5 O at 2.31 to 2.70 Å, and lies 0.3 Å off the site, and one O atom has moved 0.7 Å towards the defect's site.", "Formation energy, not settled: 1.08 eV with the Fermi level in mid-gap (−0.59 eV at the valence-band top and 2.63 eV at the conduction-band bottom), with chemical potentials, counted from the elements at 0 K, of −6.92 eV for Sr and 0.00 eV for Ag, in equilibrium with elemental Ag, solid Ag₂Se from the Materials Project and solid SrSe₂O₅ from the Materials Project. By these energies the crystal can't form from O₂ at 1000 K and 1 bar (−1.10 eV for O), so the growth that needs the least of that gas is taken, whether or not it is the best. Where the energy is below zero, the defect would form until it had moved the Fermi level.", "At a charge of −1 at least one starting structure didn't settle, or rearranged the whole cell, and is left out.", "These further numbers aren't settled. A state at a charge of −1 isn't counted, since the whole cell rearranged. If it is counted, then by r²SCAN's own states, at +1 and −1, (+1/−1) lies 0.51 eV below the conduction-band bottom."]}, "run_times": {"this_property": ["Our DFT code, r²SCAN single point (24 atoms, 36 k-points): 17 s on 4 vCPUs (AMD EPYC).", "Our DFT code, HSE06 single point with band energies (24 atoms, 45 k-points, bands at 3 k-points): 5.8 min on 16 vCPUs (AMD EPYC).", "Our DFT code, r²SCAN single point with band energies (24 atoms, 72 k-points, bands at 4 k-points): 13 s on 16 vCPUs (AMD EPYC).", "Our DFT code, r²SCAN DFPT Γ-point phonons, permittivity and Born charges with their ground state (24 atoms, 48 k-points, further k-points of its own for the field's response): 2.4 min on 16 vCPUs (AMD EPYC).", "pydefect, finite-size charge corrections, 11 runs: 3 s each on 4 vCPUs (AMD EPYC), summing to 33 s.", "Its runs, timed or not, include those on the perfect crystal, and any on an element, but not those behind its hull of competing phases."]}}